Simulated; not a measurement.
{"formula": "Ti5ZnIn4", "space_group": "P4/mmm", "property": "relaxed structure and formation energy", "method": {"name": "r²SCAN", "program": "dft", "known_error": "On alloys and other crystals with few anions or none in our tests, it missed measured formation enthalpies by 0.05 eV per atom and volumes by 1.5% on average. Its competing phases and elements may have used any of our builds. Put on one zero, their energies agreed within 0.13 meV per atom in nine of ten, but about one magnetic run in fifty ended in another state."}, "notes": ["A learned potential took the relaxation's first steps, and DFT finished it. No distortion of lower symmetry was looked for, except any that an order of spins or orbitals brings, so the crystal may be unstable against one.", "The hull is built from a list of measured and predicted phases of these elements, in the same method. Most of those were relaxed by a learned potential and then loosely by DFT, which in a few left the potential's cell as it was.", "In our tests the cohesive energies of 22 transition metals missed by 0.4 eV per atom on average, and a compound carries its elements' errors in proportion.", "The states at the Fermi level are averaged over about 0.1 eV.", "A label such as Ti1 counts that element's sites, in the structure's order.", "The formation energy is relative to ω-Ti (lower in r²SCAN than its usual form), hcp Zn and tetragonal In.", "Our list of phases has no other structure of this formula, so none was compared.", "r²SCAN can give a metal moments that are too large, or that the real one lacks, and can choose the wrong order."], "caution": "Some of these results are doubtful; see the notes after them.", "structure": {"cell": {"a": 2.958, "c": 20.969}, "sites": [["Ti", "1a", 0, 0, 0], ["Ti", "2g", 0, 0, 0.2049], ["Ti", "2g", 0, 0, 0.4131], ["Zn", "1d", 0.5, 0.5, 0.5], ["In", "2h", 0.5, 0.5, 0.1025], ["In", "2h", 0.5, 0.5, 0.308]], "relaxed_in": "r²SCAN", "before_relaxation": {"source": "a calculated one from the Alexandria database", "space_group": "P4/mmm", "cell": {"a": 2.974, "c": 20.899}, "sites": [["Ti", "1a", 0, 0, 0], ["Ti", "2g", 0, 0, 0.2059], ["Ti", "2g", 0, 0, 0.4137], ["Zn", "1d", 0.5, 0.5, 0.5], ["In", "2h", 0.5, 0.5, 0.1031], ["In", "2h", 0.5, 0.5, 0.3091]]}}, "values": {"formation_energy_eV_per_atom": -0.257, "energy_above_hull_meV_per_atom": 15, "cohesive_energy_eV_per_atom": 3.71, "band_gap_eV": 0.0, "states_at_fermi_level_per_eV_per_atom": 0.51, "unenhanced_sommerfeld_coefficient_mJ_per_K2_per_mol_of_atoms": 1.19, "density_g_per_cm3": 6.92, "volume_Å3_per_atom": 18.34, "magnetic_order": "ferrimagnetic", "kind_of_order_is_decided_in_this_method": false, "net_moment_μB_per_formula_unit": 1.33, "dimensions_of_bonding": 3, "is_polar": false, "nearest_neighbours_Å": {"Ti–Zn": 2.77, "In–In": 2.96, "Ti–Ti": 2.96}, "neighbours": {"Ti1": "4 Ti at 2.96 Å and 8 In at 3.00 Å [cuboctahedron]", "Ti2": "4 Ti at 2.96 Å and 8 In (4 at 3.00 and 4 at 3.01 Å) [cuboctahedron]", "Ti3": "4 Zn at 2.77 Å, 4 Ti at 2.96 Å and 4 In at 3.04 Å [cuboctahedron]", "Zn": "8 Ti at 2.77 Å and 4 Zn at 2.96 Å [cuboctahedron]", "In1": "4 In at 2.96 Å and 8 Ti at 3.00 Å [cuboctahedron]", "In2": "4 In at 2.96 Å and 8 Ti (4 at 3.01 and 4 at 3.04 Å) [cuboctahedron]"}, "lowest_mixture_of_other_formulas": [{"formula": "TiIn", "space_group": "P4/mmm", "share_of_atoms": 0.6, "formation_energy_eV_per_atom": -0.263, "structure_is_from": "the Materials Project"}, {"formula": "Ti2ZnIn", "space_group": "P4/mmm", "share_of_atoms": 0.4, "formation_energy_eV_per_atom": -0.283, "structure_is_from": "Alexandria"}], "energy_above_that_mixture_meV_per_atom": 15}, "notes_on_the_results": {"notes": ["The relaxed crystal is itself among the listed phases, one from Alexandria.", "The magnetic order is undecided, since the lowest states are too close to rank with confidence."]}, "run_times": {"relaxation_and_ground_state": ["The learned potential PET-MAD, first guess at the structure, which DFT may not use (10 atoms): 14 s on 4 vCPUs (AMD EPYC).", "r²SCAN single point, 13 runs (10 atoms): from 13 s (242 k-points, light settings) to 57 s (242 k-points, spin-polarised, light settings) on 4 vCPUs, summing to 6.3 min.", "r²SCAN single point, 24 runs (spin-polarised): from 7 s (20 atoms, 121 k-points, light settings) to 29 s (20 atoms, 252 k-points) on 16 vCPUs (AMD EPYC), summing to 6.3 min.", "r²SCAN relaxation, 3 runs (spin-polarised): from 21 s (10 atoms, 200 k-points, 4 steps) to 73 s (20 atoms, 100 k-points, 6 steps) on 16 vCPUs (AMD EPYC), summing to 2.6 min.", "r²SCAN single point with band energies (10 atoms, 576 k-points, bands at 147 k-points, spin-polarised): 26 s on 16 vCPUs (AMD EPYC).", "Together these used 2.9 vCPU-hours."]}}